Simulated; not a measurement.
{"guest": "Ni", "face": "TaSi₂(10-12)", "about": "Ni in place of Si, from the face inwards. That bears on whether it gathers at the face of a growing film of TaSi2, or is buried in it. The face was cut from the crystal with a = 4.80, c = 6.59 Å, with Si outermost.", "method": "Plane-wave PAW DFT in VASP 6.6.1, with its usual datasets at 450 eV. rev-vdW-DF2 made the structures, from the proposals of the learned potential PET-MAD. RPBE, BEEF-vdW and r²SCAN+rVV10 are single points on those, with all lengths scaled to each one's own lattice. The face is an ideal one, in a small cell with no other defect, and energies are electronic unless they say otherwise. The slab is Ta24Si52, 10.2 Å thick with its lowest 24 atoms held, in a cell of 1.02 nm² by 23.9 Å. Its k-mesh is 2×2 shifted for structures and 4×3 shifted for energies, which are extrapolated from a Gaussian smearing of 0.2 eV, and have a dipole correction. The slab's runs have no spin, and each state was tested for a magnet from one start in rev-vdW-DF2. As the clean slab relaxed, an atom moved by 0.37 Å from the ideal cut. Against rev-vdW-DF2's, lengths are +0.6% in RPBE, +0.0% in BEEF-vdW, -0.5% in r²SCAN+rVV10. The guest is counted from ferromagnetic solid Ni, and the atom that it replaces from solid Si, which needn't be in equilibrium with this compound.", "search": "One Si atom was replaced in each of 4 of its planes. At each site, PET-MAD relaxed 32 starts up to 1.5 Å off the site, and DFT the lowest one or two that stayed within 2.4 Å of it and left the other atoms on theirs. Any structure in which whole planes of the film had slid was set aside, even if lower, since these values are for the unfaulted film. The guest may be lower between the atoms, on top of the face, or where a neighbour has filled the site, none of which is sought here, and nor is any barrier.", "known_errors": ["Our check against measurements, mostly quoted ones, had only lone atoms in pure metals, with no halogen and only two on a lattice site. It added the interstitials' zero-point energies. For the deepest H's energy against the enthalpy of solution in the bulk, in 14 cases (H), rev-vdW-DF2 was off by a mean 0.11 eV (24% of their mean size), and by 21% in the changes between them, which met our mark. The first figure is 42% in RPBE, 52% in BEEF-vdW and 23% in r²SCAN+rVV10. For the face's state against the deepest, beside the enthalpy of segregation, in 15 cases (C, S, Si and H), rev-vdW-DF2 was off by a mean 0.29 eV (23% of their mean size), and by 56% in the changes between them, which missed our mark. The first figure is 25% in RPBE, 25% in BEEF-vdW and 30% in r²SCAN+rVV10. Those on a lattice site were off by 0.70 eV (50%) and 0.75 eV (79%), against measurements that we had marked beforehand as weak.", "In random samples, the differences between a case's states and tops moved by a mean 0.01 eV (1% of their mean size) and at most 0.10 eV, in 174 cases, with two more k-points each way in rev-vdW-DF2. Lone atoms' formation energies then moved by a mean 0.01 eV (1% of their mean size) and at most 0.14 eV, in 171 cases. The Bader charges' grid wasn't tested.", "Our DFT code, a second code with its own datasets, differed on the energies between states and tops by a mean 0.02 eV (1% of their mean size) and at most 0.14 eV, in 122 cases, and in r²SCAN+rVV10 by a mean 0.02 eV (1% of their mean size) and at most 0.15 eV, in 122 cases. It didn't repeat the formation energies.", "On lattice sites, a larger slab moved those differences in rev-vdW-DF2 by a mean 0.11 eV (13% of their mean size) and at most 0.53 eV, in 18 cases, and the formation energies by a mean 0.09 eV (5% of their mean size) and at most 0.59 eV, in 20 cases.", "Between the atoms, a larger slab moved those differences in rev-vdW-DF2 by a mean 0.08 eV (4% of their mean size) and at most 0.37 eV, in 9 cases, and the formation energies by a mean 0.05 eV (4% of their mean size) and at most 0.20 eV, in 9 cases.", "With three times the starts, on the same potential, 1 of 119 states and 1 of 15 tops were new or over 0.05 eV lower."], "sites": [{"site_under_the_outermost_atoms_Å": 0.0, "the_guest_lies": "beside or over the vacancy, rather than in it", "formation_energy_eV": {"rev-vdW-DF2": 1.31, "RPBE": 1.18, "BEEF-vdW": 1.29, "r²SCAN+rVV10": 1.33, "range": "0.15 eV, 12% of their mean size", "signs": "agree"}, "energy_over_that_at_4.2_Å_eV": {"rev-vdW-DF2": 0.3, "RPBE": 0.22, "BEEF-vdW": 0.27, "r²SCAN+rVV10": 0.17, "range": "0.13 eV, 54% of their mean size", "signs": "agree"}, "in_rev-vdW-DF2": {"move_off_the_site_Å": 1.16, "height_over_the_clean_face's_outermost_atoms_Å": -1.12, "nearest_neighbours_Å": {"Si": [2.15, 2.19, 2.22], "Ta": [2.52, 2.63, 2.64]}, "bader_charge_e": -1.07, "largest_move_of_a_film_atom_Å": 0.39, "it_and_its_neighbours_Å": "Ni 0.00 0.00 -1.12; Si -0.14 2.14 -1.21; Si -1.41 -1.48 -1.90; Si 1.18 -0.14 -2.99; Ta 2.39 0.70 -0.77; Ta 1.07 -2.40 -1.18; Ta -2.54 0.65 -0.81"}}, {"site_under_the_outermost_atoms_Å": 0.4, "the_guest_lies": "in the site", "formation_energy_eV": {"rev-vdW-DF2": 1.18, "RPBE": 1.04, "BEEF-vdW": 1.04, "r²SCAN+rVV10": 1.31, "range": "0.27 eV, 24% of their mean size", "signs": "agree"}, "energy_over_that_at_4.2_Å_eV": {"rev-vdW-DF2": 0.17, "RPBE": 0.08, "BEEF-vdW": 0.02, "r²SCAN+rVV10": 0.15, "range": "0.15 eV, 143% of their mean size", "signs": "too near zero to tell"}, "in_rev-vdW-DF2": {"move_off_the_site_Å": 0.19, "height_over_the_clean_face's_outermost_atoms_Å": -0.48, "nearest_neighbours_Å": {"Si": [2.36, 2.47, 2.48], "Ta": [2.56, 2.78, 2.83]}, "bader_charge_e": -0.47, "largest_move_of_a_film_atom_Å": 0.6, "it_and_its_neighbours_Å": "Ni 0.00 0.00 -0.48; Si 1.10 -0.70 -2.44; Si -0.05 2.07 -1.82; Si 1.07 -2.24 -0.51; Ta -1.36 -1.84 -1.62; Ta 2.39 1.19 -1.25; Ta -2.47 1.17 -1.22"}}, {"site_under_the_outermost_atoms_Å": 1.9, "the_guest_lies": "in the site", "formation_energy_eV": {"rev-vdW-DF2": 0.85, "RPBE": 0.81, "BEEF-vdW": 0.87, "r²SCAN+rVV10": 0.96, "range": "0.15 eV, 17% of their mean size", "signs": "agree"}, "energy_over_that_at_4.2_Å_eV": {"rev-vdW-DF2": -0.16, "RPBE": -0.15, "BEEF-vdW": -0.15, "r²SCAN+rVV10": -0.19, "range": "0.04 eV, 25% of their mean size", "signs": "agree"}, "in_rev-vdW-DF2": {"move_off_the_site_Å": 0.14, "height_over_the_clean_face's_outermost_atoms_Å": -2.02, "nearest_neighbours_Å": {"Si": [2.38, 2.41, 2.48, 2.66, 2.73], "Ta": [2.63, 2.64, 2.75, 2.75, 2.83]}, "bader_charge_e": -0.55, "largest_move_of_a_film_atom_Å": 0.28, "it_and_its_neighbours_Å": "Ni 0.00 0.00 -2.02; Si 0.02 -1.88 -0.56; Si 1.05 0.93 -0.06; Si -1.12 -1.84 -3.25; Ta -1.24 1.93 -0.73; Ta 1.22 -0.86 -4.20; Si 2.25 1.13 -2.86; Si -2.33 1.11 -2.91; Ta 2.42 -1.03 -1.23; Ta -2.43 -1.01 -1.23; Ta -0.01 2.25 -3.74"}}, {"site_under_the_outermost_atoms_Å": 4.2, "the_guest_lies": "in the site", "formation_energy_eV": {"rev-vdW-DF2": 1.01, "RPBE": 0.96, "BEEF-vdW": 1.02, "r²SCAN+rVV10": 1.15, "range": "0.19 eV, 18% of their mean size", "signs": "agree"}, "in_rev-vdW-DF2": {"move_off_the_site_Å": 0.08, "height_over_the_clean_face's_outermost_atoms_Å": -4.08, "nearest_neighbours_Å": {"Si": [2.43, 2.51, 2.53, 2.55, 2.7], "Ta": [2.63, 2.73, 2.77, 2.82, 2.85]}, "bader_charge_e": -0.46, "largest_move_of_a_film_atom_Å": 0.23, "it_and_its_neighbours_Å": "Ni 0.00 0.00 -4.08; Si 0.02 2.30 -3.30; Si 1.11 -1.79 -5.44; Si 2.17 0.98 -4.94; Si -0.07 -2.07 -2.60; Ta -0.06 0.28 -1.46; Si -2.36 1.00 -4.94; Ta -1.25 -0.87 -6.34; Ta 2.41 -1.13 -3.29; Ta -0.03 2.15 -5.90; Ta -2.49 -1.13 -3.29"}}], "run_times": ["rev-vdW-DF2 single points on a crystal at several volumes in VASP, 3 runs (1 to 9 atoms): 356 to 716 s each on 16 vCPUs (AMD EPYC).", "RPBE single points on a crystal at several volumes in VASP, 3 runs (1 to 9 atoms): 23 to 119 s each on 16 vCPUs (AMD EPYC).", "BEEF-vdW single points on a crystal at several volumes in VASP, 3 runs (1 to 9 atoms): 380 to 758 s each on 16 vCPUs (AMD EPYC).", "r²SCAN+rVV10 single points on a crystal at several volumes in VASP, 3 runs (1 to 9 atoms): 106 to 454 s each on 16 vCPUs (AMD EPYC).", "a search with the learned potential PET-MAD, 5 runs (76 atoms): 40 to 87 s each on 16 vCPUs (AMD EPYC, Intel Xeon).", "rev-vdW-DF2 relaxation of a slab in VASP, with the learned potential PET-MAD choosing the steps, 8 runs (76 atoms): 544 to 808 s each on 16 vCPUs (AMD EPYC, Intel Xeon).", "rev-vdW-DF2 single point on a slab in VASP, with Bader's charges by critic2, 6 runs (76 atoms): 501 to 1,173 s each on 16 vCPUs (AMD EPYC, Intel Xeon).", "RPBE, BEEF-vdW and r²SCAN+rVV10 single points on a slab in VASP, 5 runs (76 atoms): 1,924 to 4,387 s each on 16 vCPUs (AMD EPYC, Intel Xeon).", "rev-vdW-DF2 test for spin in VASP, 5 runs (76 atoms): 732 to 1,180 s each on 16 vCPUs (AMD EPYC, Intel Xeon)."]}